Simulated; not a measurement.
{"conductor": "Ir (fcc)", "space_group": "Fm-3m (225)", "shape": "a free-standing wire along [100]", "atoms_in_the_bare_cut's_repeat": "Ir9", "nominal_diameter_nm_at_r²SCAN's_lattice": 0.65, "series": ["The wires of Ir (fcc) along [100]"], "about": "The ballistic conductance counts the channels that are open along the current, with the atoms at rest. It's the most that this perfect periodic structure could pass, with ideal contacts, and isn't a resistivity: a real line conducts far less once it's longer than a mean free path, and roughness can scatter its surface's states most.", "method": "Plane-wave PAW DFT in VASP, in r²SCAN, PBEsol, RPBE and PBEsol+SOC, at 450 eV, with the datasets Ir, about 11 Å of vacuum and no dipole correction. The structure is r²SCAN's, and in PBEsol and RPBE it's scaled evenly to that method's own bulk volume, without being relaxed again. PBEsol+SOC adds spin–orbit coupling to PBEsol's converged potential, without further self-consistency. The self-consistent run, which gives the work function, has a Gaussian smearing of 0.06 eV, and k-points that span 60 Å or more. In its fixed potential we took the bands and their slopes at 68 k-points in r²SCAN, on a mesh that is 4 times as fine near the Fermi level. Our own script then continued each level linearly across its cell of that mesh, found the chemical potential at 300 K, and averaged the number of open channels over the electrons' energies. The bulk's values are calculated likewise, along the same direction. The nominal diameter and cross-section are those of a cylinder that holds the conductor's atoms at the bulk's mean volume for an atom. The excess energy is at 0 K, over as much of the bulk crystal as its atoms make. 1 fΩ m² is 10⁻¹⁵ Ω m², and one quantum is 77.5 µS.", "structure_found_by": "Of the round cuts of about this diameter through the crystal, we took the one that breaks the fewest bonds for its girth, by a count of bonds and not by DFT. It keeps r²SCAN's bulk lattice along its axis, in the shortest repeat. PBEsol relaxed all its atoms, both as cut and from a shaken start with no symmetry. The shaken one ended no lower, to within 5 meV, so r²SCAN then relaxed the other. Longer repeats and other packings weren't searched, so it needn't be the lowest form, and a real wire might reconstruct or break up. r²SCAN's relaxation has 0.1 eV of smearing, and k-points that span 40 Å or more. With those it also tried a start with parallel moments and one with mixed signs. The cell is 0.015 eV lower with moments, so it was relaxed again with them, and the other methods start from those. Each method's final run also started from larger moments, whose state is taken, with no further relaxation, if it's over 3 meV lower. r²SCAN was also searched again with its final run's settings, from parallel and mixed moments, and the lowest settled state is taken if it's over 3 meV lower, in that method alone and with no further relaxation. Another magnetic order may be lower still.", "tests": "Our sums gave free electrons' exact conductance within 1% in one, two and three dimensions, but they can miscount at a node or a small gap, usually upwards, unless the mesh there is very fine. Several metals' bulk conductances are within about 1% of those that a second code, our DFT code, gave by another method, and CoSi's and CuAl2's within 3%. A finer mesh moved most tested bulks' by at most about 1%. In six wires, of Cu, Ru, Mo, NiAl, CoSi and NbAs, a cutoff of 600 eV, 5 Å more vacuum or denser k-points in the self-consistent run moved r²SCAN's conductance by at most 1.3%, its excess energy by 0.2% and its work function by 0.09 eV (2%). Two other settings matter more. ", "lab_check": "The conductance hasn't been checked against measurements. The work functions missed our check, on 24 clean faces of ten elements, in films of 1.5 nm or more, against Derry, Kern and Worth's recommended values (as arXiv:1902.07811 quotes them). On average r²SCAN's were 0.28 eV (5.9%) off, PBEsol's 0.20 eV (4.2%) and RPBE's 0.41 eV (8.7%), mostly too low, where our mark was 5%. Their changes between faces were 38 to 43% off, against a mark of 35%, though about 89% had the right sign.", "doubts": ["Some of these results are doubtful; see the notes after them."], "results": {"r²SCAN": {"ballistic_conductance_along": {"[100]": {"in_quanta_of_2e2_over_h": 3.48, "per_area_of_the_cross_section_per_fOhm_m2": 0.808, "the_bulk's_per_fOhm_m2": 2.02, "over_the_bulk's": 0.399, "quanta_with_the_chemical_potential_shifted_by_eV": {"-0.2": 4.26, "-0.1": 3.75, "+0.1": 4.05, "+0.2": 4.34}, "percent_in_the_up_spin": 44, "conductivity_over_the_bulk's_if_all_states_had_one_lifetime": 0.2}}, "density_of_states_at_the_chemical_potential_per_eV_and_atom_of_the_conductor": 0.815, "the_bulk's_density_of_states": 0.876, "work_function_eV": 4.74, "excess_energy_eV_per_atom": 1.939, "excess_energy_per_nominal_surface_J_m2": 3.54, "moments_in_the_atoms'_spheres_muB": {"least": -0.51, "most": 0.88, "sum": 2.33}}, "PBEsol": {"lengths_scaled_by": 0.9951, "ballistic_conductance_along": {"[100]": {"in_quanta_of_2e2_over_h": 4.04, "per_area_of_the_cross_section_per_fOhm_m2": 0.946, "the_bulk's_per_fOhm_m2": 2.06, "over_the_bulk's": 0.46, "quanta_with_the_chemical_potential_shifted_by_eV": {"-0.2": 6.19, "-0.1": 5.29, "+0.1": 4.91, "+0.2": 6.02}, "conductivity_over_the_bulk's_if_all_states_had_one_lifetime": 0.166}}, "density_of_states_at_the_chemical_potential_per_eV_and_atom_of_the_conductor": 1.99, "the_bulk's_density_of_states": 0.895, "work_function_eV": 4.8, "excess_energy_eV_per_atom": 2.049, "excess_energy_per_nominal_surface_J_m2": 3.78, "moments_in_the_atoms'_spheres_muB": "none"}, "RPBE": {"lengths_scaled_by": 1.0091, "ballistic_conductance_along": {"[100]": {"in_quanta_of_2e2_over_h": 3.51, "per_area_of_the_cross_section_per_fOhm_m2": 0.799, "the_bulk's_per_fOhm_m2": 2.01, "over_the_bulk's": 0.398, "quanta_with_the_chemical_potential_shifted_by_eV": {"-0.2": 5.43, "-0.1": 5.09, "+0.1": 4.6, "+0.2": 6.62}, "percent_in_the_up_spin": 48, "conductivity_over_the_bulk's_if_all_states_had_one_lifetime": 0.141}}, "density_of_states_at_the_chemical_potential_per_eV_and_atom_of_the_conductor": 1.93, "the_bulk's_density_of_states": 0.967, "work_function_eV": 4.59, "excess_energy_eV_per_atom": 1.657, "excess_energy_per_nominal_surface_J_m2": 2.97, "moments_in_the_atoms'_spheres_muB": {"least": -0.06, "most": 0.13, "sum": 0.33}}, "PBEsol+SOC": {"lengths_scaled_by": 0.9951, "ballistic_conductance_along": {"[100]": {"in_quanta_of_2e2_over_h": 4.21, "per_area_of_the_cross_section_per_fOhm_m2": 0.987, "the_bulk's_per_fOhm_m2": 1.95, "over_the_bulk's": 0.507, "quanta_with_the_chemical_potential_shifted_by_eV": {"-0.2": 4.57, "-0.1": 5.27, "+0.1": 5.13, "+0.2": 4.84}, "conductivity_over_the_bulk's_if_all_states_had_one_lifetime": 0.146}}, "density_of_states_at_the_chemical_potential_per_eV_and_atom_of_the_conductor": 1.65, "the_bulk's_density_of_states": 0.91}}, "agreement_on_the_conductance_per_area": {"[100]": {"range_across_methods_as_percent_of_their_mean": 21, "it_is": "below the bulk's in every method"}}, "inside_the_wire": {"about": "In r²SCAN. The shares of the conductance along [100] weigh each state by its projections on the atoms' spheres, which favour d orbitals.", "a_bond_joins_atoms_of_the_ideal_cut_within_A": 3.27, "percent_of_the_bulk's_bonds_lost": 41, "mean_change_in_a_bond's_length_percent": -3.0, "widest_distance_across_between_nuclei_A": 5.1, "percent_of_atoms_that_lost_a_bond": 89, "percent_of_the_conductance_on_those": 93}, "structure_in_r²SCAN": {"repeat_A": [[3.8524, 0.0, 0.0]], "currents'_directions": {"[100]": [1.0, 0.0, 0.0]}, "atoms_A": [["Ir", 0.0, 4.075, 7.072], ["Ir", 1.926, 5.411, 5.762], ["Ir", 1.926, 2.763, 8.412], ["Ir", 1.926, 5.415, 8.417], ["Ir", 1.926, 2.766, 5.766], ["Ir", 0.0, 6.636, 7.146], ["Ir", 0.0, 4.159, 4.534], ["Ir", 0.0, 4.14, 9.637], ["Ir", 0.0, 1.536, 7.167]], "their_moments_muB": [0.21, 0.39, 0.34, -0.5, 0.86, -0.26, 0.79, -0.3, 0.77]}, "notes_on_the_results": {"doubts": ["It has moments in r²SCAN, unlike the bulk in these runs. r²SCAN tends to overestimate a metal's moments, so they may be too large or spurious.", "The methods differ by over half on the largest moment, which is part of their spread.", "Its moments gain only 15 meV, on few k-points, and weren't checked on denser ones, which removed some such gains in other wires.", "In r²SCAN a start from larger moments didn't settle or gave no result."]}, "run_times": ["r²SCAN relaxation of a bulk crystal, in VASP, 2 runs (1 atoms): 13 to 29 s each on 16 vCPUs (AMD EPYC).", "r²SCAN bands of a bulk crystal, in VASP (1 atoms): 200 s on 16 vCPUs (AMD EPYC).", "PBEsol relaxation of a bulk crystal, in VASP, 2 runs (1 atoms): 6 to 26 s each on 16 vCPUs (AMD EPYC).", "PBEsol bands of a bulk crystal, in VASP (1 atoms): 95 s on 16 vCPUs (AMD EPYC).", "RPBE relaxation of a bulk crystal, in VASP, 2 runs (1 atoms): 7 to 15 s each on 16 vCPUs (AMD EPYC).", "RPBE bands of a bulk crystal, in VASP (1 atoms): 379 s on 16 vCPUs (AMD EPYC).", "PBEsol bands with spin–orbit coupling of a bulk crystal, in VASP (1 atoms): 740 s on 16 vCPUs (AMD EPYC).", "PBEsol relaxation of a wire, in VASP, 2 runs (9 atoms): 81 to 160 s each on 16 vCPUs (AMD EPYC).", "r²SCAN relaxation of a wire, in VASP, 2 runs (9 atoms): 131 to 1,705 s each on 16 vCPUs (AMD EPYC).", "r²SCAN single point of a wire, in VASP, 5 runs (9 atoms): 249 to 1,713 s each on 16 vCPUs (AMD EPYC).", "r²SCAN bands of a wire, in VASP (9 atoms): 2,073 s on 16 vCPUs (Intel Xeon).", "r²SCAN single point of a bulk crystal, in VASP (1 atoms): 31 s on 16 vCPUs (AMD EPYC).", "PBEsol bands of a wire, in VASP (9 atoms): 713 s on 16 vCPUs (AMD EPYC).", "PBEsol single point of a wire, in VASP (9 atoms): 138 s on 16 vCPUs (AMD EPYC).", "PBEsol single point of a bulk crystal, in VASP (1 atoms): 22 s on 16 vCPUs (AMD EPYC).", "RPBE bands of a wire, in VASP (9 atoms): 690 s on 16 vCPUs (AMD EPYC).", "RPBE single point of a wire, in VASP (9 atoms): 129 s on 16 vCPUs (AMD EPYC).", "RPBE single point of a bulk crystal, in VASP (1 atoms): 18 s on 16 vCPUs (Intel Xeon).", "PBEsol bands with spin–orbit coupling of a wire, in VASP (9 atoms): 1,009 s on 16 vCPUs (AMD EPYC)."]}